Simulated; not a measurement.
{"title": "The resistivity that dilute Sn adds to CoSi", "method": "Plane-wave PAW DFT in our DFT code, at 570 eV with a Fermi–Dirac smearing of 0.1 eV. In a small cell of 64 sites, r²SCAN relaxed each defect from one or more shaken starts with no symmetry, and the lowest end was searched for lower electronic and magnetic states in each functional but LAK, which is run without spin, and only where r²SCAN finds no moment. A moment that gains under 0.01 eV is dropped. That form, and up to two within 0.2 eV of it, were then relaxed with their symmetry held in a large cell of 216 sites at the crystal's own lattice, which chose between them. The resistivity is that of a lone defect in the infinite metal, to all orders in the large cell's self-consistent potential (on 5×5×5 k-points), and is averaged over its equivalent sites and orientations. One at.% is one defect for each 100 of the crystal's atoms. The final runs, which give the resistivities, moments and energies (but for those of the next lowest ends), have a smearing of 0.03 eV instead, unless a doubt says otherwise. They start from the structures and moments that were found with 0.1 eV, and have no spin where there were no moments. PBEsol, RPBE and LAK take the same structure, scaled to their own volume of the crystal. It's the cold, dilute limit, with no phonons, clusters or Kondo effect, and with no spin–orbit coupling unless that is named.", "our tests": "In our r²SCAN tests on about ten symmetric defects in six good metals, a denser mesh or a smearing of 0.04 eV changed the resistivity by at most 2%, and a cell of half the size by at most 4% (or 5% for one very weak scatterer). On 28 impurities' places, about twice as many fresh starts of the same kinds found nothing lower by more than about 0.01 eV, but other kinds of start often did. The functionals' spread is no bound on the error. In the cases that have a smearing of 0.03 eV and a denser mesh, one or three fewer divisions changed about 1,000 resistivities with no moment by a median 0.1%, and none by over 10%. Of those with a moment, they changed 2 of 164 in compounds by over 10%, and 8 of 57 in elements. In nonmagnetic hosts they changed the cells' moments by a median 6%, and about one in six by over 20%. The lab check had a smearing of 0.1 eV. Where H, B, C, N, O, F, P, S, Cl or Ar stands for a host atom, it was also searched from farther off that site. That found a lower form or pair at about one site in five, as their records say. Other guests had that search only in a few roomy hosts. About 600 of the searched sites also had a wider search in VASP, which led to a still lower form or pair at about 4% of them, so some of the rest probably have one too.", "lab check": "This method passed its lab check on elemental metals. The main method differed from the measured residual resistivities of 67 solutes and vacancies, in 12 elemental metals, by 30% on average, where our limit for passing is 35%. The 6 vacancies were off by a factor of 1.6 on average (5 too high), and the 12 solutes in cobalt by a factor of 1.6 on average (11 too low). The worst was a magnetic solute, too low by a factor of 4.9 in r²SCAN, but within a quarter in three other functionals. The main method differed from 6 less certain values, among them Ru's only two, by a factor of 2.3 on average. We found no measurement for Rh, Ir or a compound.", "host": {"formula": "CoSi", "structure": "B20", "space group": "P2_13 (198)", "a, b and c in r²SCAN, Å": [4.383, 4.383, 4.383]}, "defects": [{"defect": "Sn on the Co site", "the added resistivity in the dilute limit, in µΩ·cm per at.%, as a mean over directions": {"r²SCAN": 2840.0, "PBEsol": 2200.0, "RPBE": 2140.0, "LAK": 3700.0}, "the methods' range, as % of their mean": 57, "that resistivity from the small cell, in r²SCAN": {"relaxed": 4110.0, "with the host's atoms left on their sites": 3930.0}, "the relaxed defect, in r²SCAN": {"nearest atoms' distances from it, Å (and those of their sites in the perfect crystal)": ["1 Si at 2.55 (2.36)", "3 Si at 2.58 (2.34)", "3 Co at 2.59 (2.67)", "3 Si at 2.64 (2.35)", "3 Co at 2.68 (2.73)"], "largest move of a host atom, Å": 0.3, "distance from the site's middle, Å": 0.07, "swelling of the crystal at a fixed number of sites, Å³, from the stress": 15.4, "Bader charge, e": 0.5, "host atoms' median Bader charges, e": {"Co": -0.53, "Si": 0.53}}, "search": {"starts": 1}, "doubts": ["Some of these results are doubtful; see the notes after them."], "notes_on_the_results": {"doubts": ["Defects add very much in this crystal, as they do in semimetals. The value is only the slope at vanishing concentration, with the pure, cold crystal's Fermi level. A whole at.% would shift and blur the bands, and may add far less, as it may at room temperature.", "The small cell's value is 45% higher, so the large one's may not have converged.", "Its r²SCAN energy of formation is about 0.7 eV lower than in the small cell, and so may not have converged.", "In r²SCAN, PBEsol, RPBE and LAK the program warns that the defect's disturbance fills the supercell."]}}, {"defect": "Sn on the Si site", "the added resistivity in the dilute limit, in µΩ·cm per at.%, as a mean over directions": {"r²SCAN": 41.1, "PBEsol": 29.2, "RPBE": 31.8, "LAK": 62.6}, "the methods' range, as % of their mean": 81, "that resistivity from the small cell, in r²SCAN": {"relaxed": 38.6, "with the host's atoms left on their sites": 1.14}, "the relaxed defect, in r²SCAN": {"nearest atoms' distances from it, Å (and those of their sites in the perfect crystal)": ["1 Co at 2.42 (2.30)", "3 Co at 2.44 (2.31)", "3 Co at 2.50 (2.40)", "3 Si at 2.77 (2.71)", "3 Si at 2.78 (2.72)"], "largest move of a host atom, Å": 0.13, "swelling of the crystal at a fixed number of sites, Å³, from the stress": 10.1, "Bader charge, e": 0.58, "host atoms' median Bader charges, e": {"Co": -0.53, "Si": 0.53}}, "search": {"starts": 1}, "doubts": ["Some of these results are doubtful; see the notes after them."], "notes_on_the_results": {"doubts": ["Defects add very much in this crystal, as they do in semimetals. The value is only the slope at vanishing concentration, with the pure, cold crystal's Fermi level. A whole at.% would shift and blur the bands, and may add far less, as it may at room temperature.", "In LAK the program warns that the defect's disturbance fills the supercell."]}}], "where it sits": {"about": "Each place's energy over the lowest one's, in eV, with any host atom that it replaces returned to the crystal. Vibrations are left out, and this doesn't say how much dissolves. The energies depend on the host's chemical potentials, and are given at the two outer bounds, where one of its own point defects costs nothing. A compound that forms a second phase first can stop an eV or more short of either. A functional is left out if those defects lack it, or if in it they would form by themselves. A place that is lowest at both bounds is lowest at any composition, and otherwise these don't settle it.", "at the bound that is rich in Co": {"on the Co site": {"r²SCAN": 4.53, "PBEsol": 4.94, "RPBE": 4.4}, "on the Si site": {"r²SCAN": 0.0, "PBEsol": 0.0, "RPBE": 0.0}}, "at the bound that is rich in Si": {"on the Co site": {"r²SCAN": 1.28, "PBEsol": 0.93, "RPBE": 1.02}, "on the Si site": {"r²SCAN": 0.0, "PBEsol": 0.0, "RPBE": 0.0}}, "halfway between those": {"on the Co site": {"r²SCAN": 2.9, "PBEsol": 2.94, "RPBE": 2.71}, "on the Si site": {"r²SCAN": 0.0, "PBEsol": 0.0, "RPBE": 0.0}}}, "series": ["The resistivity of Sn in place of an atom in conductors for wiring (those whose own defects typically add over 60 µΩ·cm per at.%)", "The resistivity of foreign atoms on the Co site of CoSi", "The resistivity of foreign atoms on the Si site of CoSi"], "structures, in r²SCAN": {"crystal": {"primitive vectors, Å": [[4.3829, 0.0, 0.0], [0.0, 4.3829, 0.0], [0.0, 0.0, 4.3829]], "atoms, Å": ["Co 0.6382 0.6382 0.6382", "Co 1.5533 3.7447 2.8296", "Co 3.7447 2.8296 1.5533", "Co 2.8296 1.5533 3.7447", "Si 3.6974 3.6974 3.6974", "Si 2.877 0.6855 1.5059", "Si 0.6855 1.5059 2.877", "Si 1.5059 2.877 0.6855"], "supercell, in primitive vectors": [[3, 0, 0], [0, 3, 0], [0, 0, 3]]}, "Sn on the Co site": {"place in the crystal, Å": [0.638, 0.638, 0.638], "nearest atoms, from there": ["Sn 0.039 0.039 0.039", "Si -1.432 -1.432 -1.432", "Si 0.09 0.932 -2.385", "Si 0.932 -2.385 0.09", "Si -2.385 0.09 0.932", "Co 2.131 0.92 -1.209", "Co 0.92 -1.209 2.131", "Co -1.209 2.131 0.92", "Co 0.879 -1.276 -2.138", "Co -2.138 0.879 -1.276", "Co -1.276 -2.138 0.879", "Si 2.501 0.043 1.006", "Si 0.043 1.006 2.501", "Si 1.006 2.501 0.043", "Si 3.058 -1.332 -1.316", "Si -1.316 3.058 -1.332", "Si -1.332 -1.316 3.058", "Co 0.918 3.12 -2.207", "Co 3.12 -2.207 0.918", "Co -2.207 0.918 3.12", "Co 0.914 3.139 2.237", "Co 3.139 2.237 0.914", "Co 2.237 0.914 3.139", "Si 0.034 -3.545 -2.151", "Si -2.151 0.034 -3.545", "Si -3.545 -2.151 0.034"]}, "Sn on the Si site": {"place in the crystal, Å": [3.697, 3.697, 3.697], "nearest atoms, from there": ["Sn -0.004 -0.004 -0.004", "Co 1.395 1.395 1.395", "Co -2.258 0.045 -0.926", "Co 0.045 -0.926 -2.258", "Co -0.926 -2.258 0.045", "Co 0.055 -0.901 2.331", "Co -0.901 2.331 0.055", "Co 2.331 0.055 -0.901", "Si -2.237 -0.862 1.384", "Si -0.862 1.384 -2.237", "Si 1.384 -2.237 -0.862", "Si -0.819 1.42 2.235", "Si 2.235 -0.819 1.42", "Si 1.42 2.235 -0.819", "Co -3.054 1.319 1.327", "Co 1.327 -3.054 1.319", "Co 1.319 1.327 -3.054", "Si -0.821 -3.026 2.204", "Si -3.026 2.204 -0.821", "Si 2.204 -0.821 -3.026", "Si -0.831 -3.042 -2.213", "Si -3.042 -2.213 -0.831", "Si -2.213 -0.831 -3.042", "Co -2.141 0.045 3.514", "Co 0.045 3.514 -2.141", "Co 3.514 -2.141 0.045"]}}, "run_times": ["r²SCAN relaxation of the perfect crystal in our DFT code (8 atoms): 13 s on 8 vCPUs (AMD EPYC).", "r²SCAN relaxations from several starts, without symmetry, in our DFT code, 2 runs (64 atoms): 453 to 616 s each on 16 vCPUs (AMD EPYC 9755, Intel Xeon).", "r²SCAN search for lower electronic states in our DFT code, 2 runs (64 atoms): 497 to 598 s each on 16 vCPUs (Intel Xeon, Intel Xeon 6975P-C).", "PBEsol stresses of the perfect crystal, for its volume, in our DFT code (8 atoms): 18 s on 8 vCPUs (AMD EPYC).", "PBEsol search for lower electronic states in our DFT code, 2 runs (64 atoms): 192 to 284 s each on 16 vCPUs (Intel Xeon).", "RPBE stresses of the perfect crystal, for its volume, in our DFT code (8 atoms): 19 s on 8 vCPUs (AMD EPYC).", "RPBE search for lower electronic states in our DFT code, 2 runs (64 atoms): 119 to 299 s each on 16 vCPUs (AMD EPYC 9R45, Intel Xeon).", "r²SCAN relaxation in our DFT code, 2 runs (216 atoms): 277 to 375 s each on 16 vCPUs (AMD EPYC, Intel Xeon).", "r²SCAN residual resistivity in our DFT code, 8 runs (64 to 216 atoms): 16 to 71 s each on one H100.", "r²SCAN single point on the perfect supercell in our DFT code, 2 runs (64 to 216 atoms): 18 to 170 s each on 16 vCPUs (Intel Xeon).", "r²SCAN single point on the perfect supercell in our DFT code (216 atoms): 10 s on one H100.", "PBEsol residual resistivity in our DFT code, 4 runs (216 atoms): 24 to 63 s each on one H100.", "PBEsol single point on the perfect supercell in our DFT code (216 atoms): 205 s on 16 vCPUs (Intel Xeon).", "PBEsol single point on the perfect supercell in our DFT code (216 atoms): 46 s on one H100.", "RPBE residual resistivity in our DFT code, 4 runs (216 atoms): 26 to 69 s each on one H100.", "RPBE single point on the perfect supercell in our DFT code (216 atoms): 93 s on 16 vCPUs (Intel Xeon).", "RPBE single point on the perfect supercell in our DFT code (216 atoms): 13 s on one H100.", "LAK stresses of the perfect crystal, for its volume, in our DFT code (8 atoms): 24 s on 8 vCPUs (AMD EPYC).", "LAK residual resistivity in our DFT code, 4 runs (216 atoms): 61 to 79 s each on one H100.", "r²SCAN stresses of the perfect crystal, for its volume, in our DFT code (8 atoms): 35 s on 8 vCPUs (AMD EPYC)."]}